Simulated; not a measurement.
{"formula": "Cu3Zn2Si", "space_group": "P6_3/mmc", "property": "electric field gradients and quadrupole couplings", "method": {"name": "r²SCAN", "program": "dft", "known_error": "In our tests on 74 crystals, 83 quadrupole couplings of various elements lay typically 10% from the measured ones, and within 25% four times in five, though small ones can be far off."}, "notes": ["The gradients are for atoms at rest. Vzz is the tensor's principal value of largest size. A coupling is the size of eQVzz/h, for the isotope's tabulated quadrupole moment Q (Stone, IAEA, INDC(NDS)-0833, 2021)."], "caution": "Some of these results are doubtful; see the notes after them.", "structure": {"cell": {"a": 4.874, "c": 7.466}, "sites": [["Cu", "6h", 0.1698, 0.3396, 0.25], ["Zn", "4f", "1/3", "2/3", 0.563], ["Si", "2a", 0, 0, 0]], "relaxed_in": "r²SCAN", "starting_structure": "a calculated one from the Alexandria database"}, "values": {"sites": {"Cu": {"Vzz_1e21_V_per_m2": -4.04, "asymmetry": 0.29, "Vzz_axis": "at right angles to c", "isotope": "63Cu", "quadrupole_coupling_size_MHz": 21.5, "highest_NQR_line_MHz": 10.9}, "Zn": {"Vzz_1e21_V_per_m2": -2.65, "asymmetry": 0.0, "isotope": "67Zn", "quadrupole_coupling_size_MHz": 7.81, "highest_NQR_line_MHz": 2.34}, "Si": {"Vzz_1e21_V_per_m2": -4.42, "asymmetry": 0.0}}}, "ground_state": {"method": "r²SCAN", "program": "dft", "energy_above_hull_meV_per_atom": 77, "magnetic_order": "none"}, "notes_on_the_results": {"notes": ["At Cu, a coarser mesh of k-points changes the gradient by 6%.", "By Löwdin's projections, Cu's d orbitals hold 9.76 electrons, and dxy + dx²−y² − (dxz + dyz)/2 − dz² is +0.01, with z along the axis of Vzz. These counts move charge from anions to cations, so they compare only between sites with like neighbours, and to about 0.03 electron. A positive imbalance makes Vzz more positive, but uneven p orbitals, which aren't counted, often outweigh it.", "At Zn and Si, a coarser mesh of k-points may change the gradient by up to a quarter, or by 0.04 × 10²¹ V/m² where it is small."]}, "run_times": {"this_property": ["r²SCAN single point with electric field gradients (12 atoms, 1,521 k-points): 10 s on 16 vCPUs (AMD EPYC).", "r²SCAN single point with electric field gradients (12 atoms, 700 k-points): 19 s on 4 vCPUs (AMD EPYC).", "r²SCAN single point (12 atoms, 700 k-points): 23 s on 4 vCPUs (AMD EPYC).", "Together these used 5.5 vCPU-minutes."]}}